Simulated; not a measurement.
{"formula": "C2H10Cl2N2", "space_group": "P2_1/c", "property": "orbital make-up of the electronic states", "method": {"name": "r²SCAN+rVV10, with Löwdin's projections of the states", "program": "our DFT code", "known_error": "In our tests on 61 crystals, our DFT code and VASP agreed within 0.05 eV on a centre and 1 point on a share nine times in ten, but another choice of orbitals often changes a share by 10 to 60% of itself, and typically moves a centre by 0.1 eV, or by 0.3 for an early metal's d and 0.7 for a metal's p."}, "notes": ["Our DFT code projects the states on free atoms' orbitals, made orthogonal by Löwdin's method, and our own script averages over energy, so counts and shares are approximate.", "A shell's centre is the mean energy of the middle 80% of its filled states, over all its element's atoms, and its marks are the means around their 10% and 90% points. Its count includes its share of the bonds, so a formally empty shell has one too.", "What a shell has below the lowest energy that is counted, as in the 2s bands of N, O and F, is left out, so its count can be short.", "Energies are from the valence-band top, and states are counted down to −12 eV. A shell may have gaps between its marks, so its centre is a mean and needn't be a level. Weight in a distant band can pull a mark far out, and the centre too.", "The shares of the highest filled and the lowest empty state are means over any states that are degenerate with them. Those within 0.3 eV can differ, since a flatter band nearby can outweigh that state.", "The remaining notes are on the crystal's structure and ground state.", "In a crystal of molecules, the gap in r²SCAN+rVV10 was typically 35 to 45% narrower than by G₀W₀ in our tests."], "caution": "Some of these results are doubtful; see the notes after them.", "values": {"filled_shells": {"C 2p": {"electrons_per_atom": 2.9, "centre_eV": -5.2, "lower_mark_eV": -8.6, "upper_mark_eV": -3.0}, "H 1s": {"electrons_per_atom": 0.6, "centre_eV": -6.0, "lower_mark_eV": -9.4, "upper_mark_eV": -3.0}, "N 2p": {"electrons_per_atom": 3.9, "centre_eV": -7.15, "lower_mark_eV": -8.9, "upper_mark_eV": -3.9}, "Cl 3p": {"electrons_per_atom": 5.7, "centre_eV": -0.73, "lower_mark_eV": -1.4, "upper_mark_eV": -0.3}}, "shares_within_0.3_eV_of_the_valence_band_top_percent": {"Cl 3p": 91, "N 2p": 4, "C 2p": 2, "H 1s": 1, "the rest": 1}, "shares_within_0.3_eV_of_the_conduction_band_bottom_percent": {"H 1s": 39, "C 2p": 14, "Cl 3p": 2, "N 2p": 2, "the rest": 43}, "shares_of_the_highest_filled_state_percent": {"Cl 3p": 85, "N 2p": 6, "C 2p": 6, "H 1s": 2, "the rest": 1}, "shares_of_the_lowest_empty_state_percent": {"H 1s": 39, "C 2p": 15, "N 2p": 2, "Cl 3p": 1, "the rest": 43}}, "structure": {"cell": {"a": 4.311, "b": 6.834, "c": 9.914, "beta": 90.92}, "sites": [["C", "4e", 0.1156, 0.0764, 0.0242], ["H", "4e", 0.1064, 0.1489, 0.6166], ["H", "4e", 0.1818, 0.7028, 0.3346], ["H", "4e", 0.195, 0.6893, 0.9887], ["H", "4e", 0.2525, 0.132, 0.9407], ["H", "4e", 0.2689, 0.0174, 0.1029], ["N", "4e", 0.0505, 0.7452, 0.417], ["Cl", "4e", 0.4191, 0.5801, 0.1705]], "relaxed_in": "r²SCAN+rVV10", "starting_structure": "a measured one from the Crystallography Open Database"}, "ground_state": {"method": "r²SCAN+rVV10", "program": "our DFT code", "energy_above_hull_meV_per_atom": 80, "magnetic_order": "none"}, "notes_on_the_results": {"notes": ["The rest of the states lies in shells that aren't named, such as most elements' outer s, or in no orbital, as between the atoms. At the conduction-band bottom it is so large that the named shells are a poor description."]}, "run_times": {"this_property": ["Our DFT code, r²SCAN+rVV10 single point with density of states (32 atoms, 72 k-points, 624-point k-mesh for the density of states): 25 s on 16 vCPUs (AMD EPYC)."]}}